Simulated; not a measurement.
{"formula": "MoC", "space_group": "P6_3/mmc", "property": "stiffness", "units": {"bulk modulus": "GPa", "isotropic shear modulus": "GPa", "isotropic Young's modulus": "GPa", "elastic constant C₁₁": "GPa", "elastic constant C₁₂": "GPa", "elastic constant C₁₃": "GPa", "elastic constant C₃₃": "GPa", "elastic constant C₄₄": "GPa", "elastic constant C₆₆": "GPa"}, "notes": ["The starting structure is a calculated one from the Materials Project, with 8 atoms in the primitive cell.", "A method without structure_from relaxed the crystal itself. Its time sums all of its runs on this crystal, with any search of magnetic orders. A method with structure_from starts from that ground state, whose runs its time leaves out, and so does one with relaxed_again_from, which then relaxes the crystal by its own method. Runs on elements and free atoms, which many crystals share, are mostly left out too. Machines differ, so like runs' times can differ severalfold. K-points are counted before symmetry."], "notes_on_several_methods": [{"methods": ["B3LYP", "HSE06", "HSE06+D3", "HSEsol", "PBE0", "r²SCAN0", "r²SCANh"], "note": "Those differ slightly, which adds to the error of any difference between the runs, and can by itself fail a check."}], "calculated": {"the local density approximation": [{"method": "LDA", "program": "our DFT code", "structure_from": "LDA", "calculation": "small strains", "values": {"bulk modulus": 373, "isotropic shear modulus": 148, "isotropic Young's modulus": 392, "isotropic Poisson's ratio": 0.325, "elastic constant C₁₁": 552, "elastic constant C₁₂": 184, "elastic constant C₁₃": 354, "elastic constant C₃₃": 514, "elastic constant C₄₄": 202, "elastic constant C₆₆": 184}, "vCPU_hours": 0.91, "longest_run": "Our DFT code, LDA relaxation in a fixed cell for the elastic constants (8 atoms, 3,703 k-points, 5 steps): 1.7 min on 16 vCPUs (Intel Xeon)"}], "GGAs": [{"method": "AM05", "program": "VASP 6.6.1", "structure_from": "AM05", "calculation": "small strains", "values": {"bulk modulus": 362, "isotropic shear modulus": 151, "isotropic Young's modulus": 397, "isotropic Poisson's ratio": 0.317, "elastic constant C₁₁": 547, "elastic constant C₁₂": 174, "elastic constant C₁₃": 337, "elastic constant C₃₃": 510, "elastic constant C₄₄": 194, "elastic constant C₆₆": 187}}, {"method": "BLYP", "program": "our DFT code", "structure_from": "BLYP", "calculation": "small strains", "values": {"bulk modulus": 300, "isotropic shear modulus": 120, "isotropic Young's modulus": 317, "isotropic Poisson's ratio": 0.324, "elastic constant C₁₁": 465, "elastic constant C₁₂": 141, "elastic constant C₁₃": 268, "elastic constant C₃₃": 438, "elastic constant C₄₄": 118, "elastic constant C₆₆": 162}, "vCPU_hours": 0.83, "longest_run": "Our DFT code, BLYP relaxation in a fixed cell for the elastic constants (8 atoms, 3,388 k-points, 7 steps): 1.8 min on 16 vCPUs (Intel Xeon)"}, {"method": "PBE", "program": "our DFT code", "structure_from": "PBE", "calculation": "small strains", "values": {"bulk modulus": 335, "isotropic shear modulus": 139, "isotropic Young's modulus": 366, "isotropic Poisson's ratio": 0.318, "elastic constant C₁₁": 512, "elastic constant C₁₂": 158, "elastic constant C₁₃": 308, "elastic constant C₃₃": 475, "elastic constant C₄₄": 165, "elastic constant C₆₆": 177}, "vCPU_hours": 0.37, "longest_run": "Our DFT code, PBE relaxation in a fixed cell for the elastic constants (8 atoms, 3,388 k-points, 6 steps): 39 s on 16 vCPUs (AMD EPYC)"}, {"method": "PBEsol", "program": "our DFT code", "structure_from": "PBEsol", "calculation": "small strains", "values": {"bulk modulus": 358, "isotropic shear modulus": 145, "isotropic Young's modulus": 384, "isotropic Poisson's ratio": 0.321, "elastic constant C₁₁": 535, "elastic constant C₁₂": 174, "elastic constant C₁₃": 337, "elastic constant C₃₃": 500, "elastic constant C₄₄": 192, "elastic constant C₆₆": 180}, "vCPU_hours": 0.44, "longest_run": "Our DFT code, PBEsol relaxation in a fixed cell for the elastic constants (8 atoms, 3,703 k-points, 6 steps): 36 s on 16 vCPUs (AMD EPYC)"}, {"method": "revPBE", "program": "our DFT code", "structure_from": "revPBE", "calculation": "small strains", "values": {"bulk modulus": 326, "isotropic shear modulus": 136, "isotropic Young's modulus": 357, "isotropic Poisson's ratio": 0.317, "elastic constant C₁₁": 502, "elastic constant C₁₂": 152, "elastic constant C₁₃": 298, "elastic constant C₃₃": 464, "elastic constant C₄₄": 157, "elastic constant C₆₆": 175}, "vCPU_hours": 0.67, "longest_run": "Our DFT code, revPBE relaxation in a fixed cell for the elastic constants (8 atoms, 3,388 k-points, 6 steps): 93 s on 16 vCPUs (Intel Xeon)"}, {"method": "RPBE", "program": "our DFT code", "structure_from": "RPBE", "calculation": "small strains", "values": {"bulk modulus": 323, "isotropic shear modulus": 134, "isotropic Young's modulus": 353, "isotropic Poisson's ratio": 0.317, "elastic constant C₁₁": 498, "elastic constant C₁₂": 149, "elastic constant C₁₃": 295, "elastic constant C₃₃": 459, "elastic constant C₄₄": 154, "elastic constant C₆₆": 174}, "vCPU_hours": 0.57, "longest_run": "Our DFT code, RPBE relaxation in a fixed cell for the elastic constants (8 atoms, 3,388 k-points, 6 steps): 73 s on 16 vCPUs (AMD EPYC)"}], "GGAs with dispersion forces": [{"method": "BEEF-vdW", "program": "VASP 6.6.1", "structure_from": "BEEF-vdW", "calculation": "small strains", "values": {"bulk modulus": 327, "isotropic shear modulus": 134, "isotropic Young's modulus": 355, "isotropic Poisson's ratio": 0.319, "elastic constant C₁₁": 503, "elastic constant C₁₂": 153, "elastic constant C₁₃": 300, "elastic constant C₃₃": 461, "elastic constant C₄₄": 156, "elastic constant C₆₆": 175}}, {"method": "optB86b-vdW", "program": "VASP 6.6.1", "structure_from": "optB86b-vdW", "calculation": "small strains", "values": {"bulk modulus": 344, "isotropic shear modulus": 141, "isotropic Young's modulus": 372, "isotropic Poisson's ratio": 0.32, "elastic constant C₁₁": 521, "elastic constant C₁₂": 165, "elastic constant C₁₃": 318, "elastic constant C₃₃": 484, "elastic constant C₄₄": 173, "elastic constant C₆₆": 178}}, {"method": "optB88-vdW", "program": "VASP 6.6.1", "structure_from": "optB88-vdW", "calculation": "small strains", "values": {"bulk modulus": 331, "isotropic shear modulus": 133, "isotropic Young's modulus": 352, "isotropic Poisson's ratio": 0.323, "elastic constant C₁₁": 506, "elastic constant C₁₂": 157, "elastic constant C₁₃": 305, "elastic constant C₃₃": 463, "elastic constant C₄₄": 154, "elastic constant C₆₆": 175}}, {"method": "PBE+D3", "program": "our DFT code", "structure_from": "PBE+D3", "calculation": "small strains", "values": {"bulk modulus": 350, "isotropic shear modulus": 143, "isotropic Young's modulus": 378, "isotropic Poisson's ratio": 0.32, "elastic constant C₁₁": 524, "elastic constant C₁₂": 170, "elastic constant C₁₃": 330, "elastic constant C₃₃": 489, "elastic constant C₄₄": 190, "elastic constant C₆₆": 177}, "vCPU_hours": 0.84, "longest_run": "Our DFT code, PBE+D3 relaxation in a fixed cell for the elastic constants (8 atoms, 3,703 k-points, 6 steps): 97 s on 16 vCPUs (Intel Xeon)"}, {"method": "rev-vdW-DF2", "program": "VASP 6.6.1", "structure_from": "rev-vdW-DF2", "calculation": "small strains", "values": {"bulk modulus": 342, "isotropic shear modulus": 141, "isotropic Young's modulus": 371, "isotropic Poisson's ratio": 0.319, "elastic constant C₁₁": 520, "elastic constant C₁₂": 164, "elastic constant C₁₃": 316, "elastic constant C₃₃": 482, "elastic constant C₄₄": 172, "elastic constant C₆₆": 178}}, {"method": "revPBE+D3", "program": "our DFT code", "structure_from": "revPBE+D3", "calculation": "small strains", "values": {"bulk modulus": 356, "isotropic shear modulus": 147, "isotropic Young's modulus": 387, "isotropic Poisson's ratio": 0.319, "elastic constant C₁₁": 530, "elastic constant C₁₂": 175, "elastic constant C₁₃": 337, "elastic constant C₃₃": 496, "elastic constant C₄₄": 205, "elastic constant C₆₆": 177}, "vCPU_hours": 0.98, "longest_run": "Our DFT code, revPBE+D3 relaxation in a fixed cell for the elastic constants (8 atoms, 3,703 k-points, 6 steps): 2.1 min on 16 vCPUs (AMD EPYC)"}, {"method": "rVV10", "program": "VASP 6.6.1", "structure_from": "rVV10", "calculation": "small strains", "values": {"bulk modulus": 316, "isotropic shear modulus": 125, "isotropic Young's modulus": 331, "isotropic Poisson's ratio": 0.325, "elastic constant C₁₁": 484, "elastic constant C₁₂": 148, "elastic constant C₁₃": 292, "elastic constant C₃₃": 440, "elastic constant C₄₄": 142, "elastic constant C₆₆": 168}}, {"method": "vdW-DF-cx", "program": "VASP 6.6.1", "structure_from": "vdW-DF-cx", "calculation": "small strains", "values": {"bulk modulus": 352, "isotropic shear modulus": 145, "isotropic Young's modulus": 381, "isotropic Poisson's ratio": 0.319, "elastic constant C₁₁": 531, "elastic constant C₁₂": 170, "elastic constant C₁₃": 327, "elastic constant C₃₃": 494, "elastic constant C₄₄": 182, "elastic constant C₆₆": 180}}, {"method": "vdW-DF2", "program": "VASP 6.6.1", "structure_from": "vdW-DF2", "calculation": "small strains", "values": {"bulk modulus": 280, "isotropic shear modulus": 102, "isotropic Young's modulus": 272, "isotropic Poisson's ratio": 0.338, "elastic constant C₁₁": 431, "elastic constant C₁₂": 134, "elastic constant C₁₃": 256, "elastic constant C₃₃": 394, "elastic constant C₄₄": 95.6, "elastic constant C₆₆": 149}}, {"method": "vdW-DF3-opt2", "program": "VASP 6.6.1", "structure_from": "vdW-DF3-opt2", "calculation": "small strains", "values": {"bulk modulus": 345, "isotropic shear modulus": 141, "isotropic Young's modulus": 373, "isotropic Poisson's ratio": 0.32, "elastic constant C₁₁": 522, "elastic constant C₁₂": 166, "elastic constant C₁₃": 319, "elastic constant C₃₃": 485, "elastic constant C₄₄": 174, "elastic constant C₆₆": 178}}], "meta-GGAs": [{"method": "LAK", "program": "VASP 6.6.1", "structure_from": "LAK", "calculation": "small strains", "values": {"bulk modulus": 331, "isotropic shear modulus": 134, "isotropic Young's modulus": 354, "isotropic Poisson's ratio": 0.322, "elastic constant C₁₁": 522, "elastic constant C₁₂": 157, "elastic constant C₁₃": 289, "elastic constant C₃₃": 482, "elastic constant C₄₄": 127, "elastic constant C₆₆": 182}}, {"method": "MS2", "program": "VASP 6.6.1", "structure_from": "MS2", "calculation": "small strains", "values": {"bulk modulus": 353, "isotropic shear modulus": 134, "isotropic Young's modulus": 357, "isotropic Poisson's ratio": 0.332, "elastic constant C₁₁": 523, "elastic constant C₁₂": 180, "elastic constant C₁₃": 332, "elastic constant C₃₃": 487, "elastic constant C₄₄": 166, "elastic constant C₆₆": 172}}, {"method": "OFR2", "program": "VASP 6.6.1", "structure_from": "OFR2", "calculation": "small strains", "values": {"bulk modulus": 345, "isotropic shear modulus": 134, "isotropic Young's modulus": 356, "isotropic Poisson's ratio": 0.328, "elastic constant C₁₁": 521, "elastic constant C₁₂": 167, "elastic constant C₁₃": 320, "elastic constant C₃₃": 477, "elastic constant C₄₄": 158, "elastic constant C₆₆": 177}}, {"method": "revTPSS", "program": "VASP 6.6.1", "structure_from": "revTPSS", "calculation": "small strains", "values": {"bulk modulus": 348, "isotropic shear modulus": 139, "isotropic Young's modulus": 369, "isotropic Poisson's ratio": 0.324, "elastic constant C₁₁": 517, "elastic constant C₁₂": 173, "elastic constant C₁₃": 330, "elastic constant C₃₃": 483, "elastic constant C₄₄": 189, "elastic constant C₆₆": 172}}, {"method": "r²SCAN", "program": "our DFT code", "structure_from": "r²SCAN", "calculation": "small strains", "values": {"bulk modulus": 349, "isotropic shear modulus": 141, "isotropic Young's modulus": 372, "isotropic Poisson's ratio": 0.322, "elastic constant C₁₁": 537, "elastic constant C₁₂": 166, "elastic constant C₁₃": 315, "elastic constant C₃₃": 500, "elastic constant C₄₄": 150, "elastic constant C₆₆": 185}, "vCPU_hours": 1.0, "longest_run": "Our DFT code, r²SCAN relaxation in a fixed cell for the elastic constants (8 atoms, 3,388 k-points, 7 steps): 2.4 min on 16 vCPUs (AMD EPYC)"}, {"method": "r²SCAN", "program": "VASP 6.6.1", "structure_from": "r²SCAN", "calculation": "small strains", "values": {"bulk modulus": 349, "isotropic shear modulus": 139, "isotropic Young's modulus": 369, "isotropic Poisson's ratio": 0.324, "elastic constant C₁₁": 538, "elastic constant C₁₂": 167, "elastic constant C₁₃": 316, "elastic constant C₃₃": 495, "elastic constant C₄₄": 149, "elastic constant C₆₆": 186}}, {"method": "r²SCAN+D3", "program": "our DFT code", "structure_from": "r²SCAN+D3", "calculation": "small strains", "values": {"bulk modulus": 356, "isotropic shear modulus": 143, "isotropic Young's modulus": 378, "isotropic Poisson's ratio": 0.323, "elastic constant C₁₁": 548, "elastic constant C₁₂": 165, "elastic constant C₁₃": 328, "elastic constant C₃₃": 502, "elastic constant C₄₄": 160, "elastic constant C₆₆": 192}, "vCPU_hours": 1.0, "longest_run": "Our DFT code, r²SCAN+D3 relaxation in a fixed cell for the elastic constants (8 atoms, 3,388 k-points, 6 steps): 1.9 min on 16 vCPUs (Intel Xeon)"}, {"method": "r²SCAN+D4", "program": "our DFT code", "structure_from": "r²SCAN+D4", "calculation": "small strains", "values": {"bulk modulus": 354, "isotropic shear modulus": 142, "isotropic Young's modulus": 376, "isotropic Poisson's ratio": 0.323, "elastic constant C₁₁": 546, "elastic constant C₁₂": 164, "elastic constant C₁₃": 324, "elastic constant C₃₃": 501, "elastic constant C₄₄": 157, "elastic constant C₆₆": 191}, "vCPU_hours": 1.4, "longest_run": "Our DFT code, r²SCAN+D4 relaxation in a fixed cell for the elastic constants (8 atoms, 3,388 k-points, 6 steps): 2.7 min on 16 vCPUs (AMD EPYC)"}, {"method": "r²SCAN+rVV10", "program": "our DFT code", "structure_from": "r²SCAN+rVV10", "calculation": "small strains", "values": {"bulk modulus": 354, "isotropic shear modulus": 141, "isotropic Young's modulus": 373, "isotropic Poisson's ratio": 0.324, "elastic constant C₁₁": 544, "elastic constant C₁₂": 164, "elastic constant C₁₃": 326, "elastic constant C₃₃": 498, "elastic constant C₄₄": 157, "elastic constant C₆₆": 190}, "vCPU_hours": 0.8, "longest_run": "Our DFT code, r²SCAN+rVV10 relaxation in a fixed cell for the elastic constants (8 atoms, 3,388 k-points, 8 steps): 79 s on 16 vCPUs (AMD EPYC)"}, {"method": "SCAN", "program": "VASP 6.6.1", "structure_from": "SCAN", "calculation": "small strains", "values": {"bulk modulus": 354, "isotropic shear modulus": 140, "isotropic Young's modulus": 371, "isotropic Poisson's ratio": 0.326, "elastic constant C₁₁": 543, "elastic constant C₁₂": 166, "elastic constant C₁₃": 325, "elastic constant C₃₃": 499, "elastic constant C₄₄": 154, "elastic constant C₆₆": 188}}], "hybrid functionals": [{"method": "B3LYP", "program": "our DFT code", "structure_from": "B3LYP", "calculation": "small strains in a hybrid", "notes": ["Our DFT code strained the relaxed crystal in B3LYP. Its stresses are corrected for a coarse k-mesh by runs of r²SCAN.", "With unscreened exchange a metal's shear constants may be further off."], "values": {"bulk modulus": 342, "isotropic shear modulus": 110, "isotropic Young's modulus": 298, "isotropic Poisson's ratio": 0.355, "elastic constant C₁₁": 550, "elastic constant C₁₂": 158, "elastic constant C₁₃": 296, "elastic constant C₃₃": 491, "elastic constant C₄₄": 68.9, "elastic constant C₆₆": 196}, "vCPU_hours": 4.7, "longest_run": "Our DFT code, B3LYP relaxation in a fixed cell for the elastic constants (8 atoms, 192 k-points, 8 steps): 5.3 min on 16 vCPUs (AMD EPYC)", "notes_on_the_results": {"notes": ["With 243 k-points on the coarse mesh in place of 192, the bulk and shear moduli are 344 and 96.3 GPa, and single strains' stiffnesses move by up to 38%."]}}, {"method": "HSE06", "program": "our DFT code", "structure_from": "HSE06", "calculation": "small strains in HSE06", "notes": ["Our DFT code strained the relaxed crystal in HSE06. Its stresses are corrected for a coarse k-mesh by runs of r²SCAN."], "values": {"bulk modulus": 377, "isotropic shear modulus": 144, "isotropic Young's modulus": 384, "isotropic Poisson's ratio": 0.33, "elastic constant C₁₁": 590, "elastic constant C₁₂": 176, "elastic constant C₁₃": 339, "elastic constant C₃₃": 531, "elastic constant C₄₄": 138, "elastic constant C₆₆": 207}, "vCPU_hours": 4.3, "longest_run": "Our DFT code, r²SCAN relaxation in a fixed cell for the elastic constants (8 atoms, 3,388 k-points, 6 steps): 3.3 min on 16 vCPUs (Intel Xeon)", "notes_on_the_results": {"notes": ["With 243 k-points on the coarse mesh in place of 192, the bulk and shear moduli are 377 and 141 GPa, and single strains' stiffnesses move by up to 10%."]}}, {"method": "HSE06+D3", "program": "our DFT code", "structure_from": "HSE06+D3", "calculation": "small strains in HSE06", "notes": ["Our DFT code strained the relaxed crystal in HSE06+D3. Its stresses are corrected for a coarse k-mesh by runs of r²SCAN+rVV10."], "values": {"bulk modulus": 397, "isotropic shear modulus": 152, "isotropic Young's modulus": 404, "isotropic Poisson's ratio": 0.331, "elastic constant C₁₁": 610, "elastic constant C₁₂": 186, "elastic constant C₁₃": 368, "elastic constant C₃₃": 544, "elastic constant C₄₄": 168, "elastic constant C₆₆": 212}, "vCPU_hours": 5.3, "longest_run": "Our DFT code, HSE06+D3 relaxation in a fixed cell for the elastic constants (8 atoms, 243 k-points, 7 steps): 4.2 min on 16 vCPUs (Intel Xeon)", "notes_on_the_results": {"notes": ["With 300 k-points on the coarse mesh in place of 243, the bulk and shear moduli are 397 and 149 GPa, and single strains' stiffnesses move by up to 7%."]}}, {"method": "HSEsol", "program": "our DFT code", "structure_from": "HSEsol", "calculation": "small strains in a hybrid", "notes": ["Our DFT code strained the relaxed crystal in HSEsol. Its stresses are corrected for a coarse k-mesh by runs of r²SCAN."], "values": {"bulk modulus": 392, "isotropic shear modulus": 147, "isotropic Young's modulus": 392, "isotropic Poisson's ratio": 0.333, "elastic constant C₁₁": 602, "elastic constant C₁₂": 185, "elastic constant C₁₃": 361, "elastic constant C₃₃": 537, "elastic constant C₄₄": 155, "elastic constant C₆₆": 208}, "vCPU_hours": 5.9, "longest_run": "Our DFT code, HSEsol relaxation in a fixed cell for the elastic constants (8 atoms, 243 k-points, 8 steps): 7.0 min on 16 vCPUs (AMD EPYC)", "notes_on_the_results": {"notes": ["With 300 k-points on the coarse mesh in place of 243, the bulk and shear moduli are 391 and 145 GPa, and single strains' stiffnesses move by up to 6%."]}}, {"method": "PBE0", "program": "our DFT code", "structure_from": "PBE0", "calculation": "small strains in a hybrid", "caution": "Some of these results are doubtful; see the notes after them.", "values": {"bulk modulus": 364}, "vCPU_hours": 8.7, "longest_run": "Our DFT code, PBE0 relaxation in a fixed cell for the elastic constants (8 atoms, 243 k-points, 8 steps): 9.6 min on 16 vCPUs (Intel Xeon)", "notes_on_the_results": {"notes": ["The stiffness against some strain depends too strongly on the k-mesh.", "With 300 k-points on the coarse mesh in place of 243, the bulk and shear moduli are 367 and 99.8 GPa, and single strains' stiffnesses move by up to 51%."]}}, {"method": "r²SCAN0", "program": "our DFT code", "structure_from": "r²SCAN0", "calculation": "small strains in a hybrid", "caution": "Some of these results are doubtful; see the notes after them.", "values": {"bulk modulus": 387}, "vCPU_hours": 4.4, "longest_run": "Our DFT code, r²SCAN0 relaxation in a fixed cell for the elastic constants (8 atoms, 192 k-points, 5 steps): 4.1 min on 16 vCPUs (AMD EPYC)", "notes_on_the_results": {"notes": ["The stiffness against some strain depends too strongly on the k-mesh.", "With 243 k-points on the coarse mesh in place of 192, the bulk and shear moduli are 390 and 103 GPa, and single strains' stiffnesses move by up to 58%."]}}, {"method": "r²SCANh", "program": "our DFT code", "structure_from": "r²SCANh", "calculation": "small strains in a hybrid", "notes": ["Our DFT code strained the relaxed crystal in r²SCANh. Its stresses are corrected for a coarse k-mesh by runs of r²SCAN.", "With unscreened exchange a metal's shear constants may be further off."], "values": {"bulk modulus": 364, "isotropic shear modulus": 146, "isotropic Young's modulus": 387, "isotropic Poisson's ratio": 0.323, "elastic constant C₁₁": 574, "elastic constant C₁₂": 168, "elastic constant C₁₃": 320, "elastic constant C₃₃": 535, "elastic constant C₄₄": 137, "elastic constant C₆₆": 203}, "vCPU_hours": 3.3, "longest_run": "Our DFT code, r²SCANh relaxation in a fixed cell for the elastic constants (8 atoms, 192 k-points, 5 steps): 2.5 min on 16 vCPUs (Intel Xeon)", "notes_on_the_results": {"notes": ["With 243 k-points on the coarse mesh in place of 192, the bulk and shear moduli are 364 and 139 GPa, and single strains' stiffnesses move by up to 18%."]}}]}, "without_a_value": [{"methods": ["small strains, on PBE+U in our DFT code"], "why": "Our set-up doesn't run it: It has no ground state to start from. PBE+U's Hubbard U and elements' energies were fitted to oxides, and don't hold in an alloy."}]}